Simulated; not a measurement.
{"formula": "TlCuUS3", "space_group": "Cmcm", "property": "relaxed structure and formation energy", "method": {"name": "r²SCAN", "program": "dft", "known_error": "On compounds of Pa to Cm in our tests, with or without rVV10, it missed over 50 measured formation enthalpies by 0.07 to 0.08 eV per atom and 147 volumes by 2.2% on average. Its competing phases and elements may have used any of our builds. Put on one zero, their energies agreed within 0.13 meV per atom in nine of ten, but about one magnetic run in fifty ended in another state."}, "notes": ["A learned potential took the relaxation's first steps, and DFT finished it. No distortion of lower symmetry was looked for, except any that an order of spins or orbitals brings, so the crystal may be unstable against one.", "The values with spin–orbit coupling rest on a further run, with no atom moved and the spins started along c. All the others leave it out. With Pa to Cm we haven't tested the coupling's effect on the formation energy against measurement, and it can differ much between functionals and between programs.", "The hull is built from a list of measured and predicted phases of these elements, in the same method. Most of those were relaxed by a learned potential and then loosely by DFT, which in a few left the potential's cell as it was.", "In our tests the cohesive energies of 22 transition metals missed by 0.4 eV per atom on average, and a compound carries its elements' errors in proportion.", "In our tests the cohesive energies of Th to Cm missed by up to 1 eV per atom.", "Without spin–orbit coupling, which lowers free atoms of Tl, Pb, Bi and Po, the cohesive energy is too high.", "A label such as S1 counts that element's sites, in the structure's order.", "The formation energy is relative to hcp Tl, fcc Cu, α-U and orthorhombic S₈.", "Our list of phases has no other structure of this formula, so none was compared.", "A partly filled 5f shell has several states in r²SCAN, and a calculation can end in one that is up to 0.1 eV per atom above the lowest, with another gap and another ranking of the magnetic orders.", "The moments on uranium are the spins alone, without the orbital moment, which opposes the spin and is usually as large or larger. The real moments on uranium, and their order, may be quite different, or they may vanish.", "Uranium has no stable isotope, so this crystal is radioactive.", "With spin–orbit coupling a gap in r²SCAN is usually too narrow, so it needn't be nearer the real one than the gap without.", "r²SCAN can choose the wrong magnetic order, or give one to a crystal that really has none."], "caution": "Some of these results are doubtful; see the notes after them.", "values": {"formation_energy_eV_per_atom": -1.188, "energy_above_hull_meV_per_atom": 0, "cohesive_energy_eV_per_atom": 4.57, "band_gap_eV": 0.38, "gap_is_direct": false, "least_direct_gap_eV": 0.49, "density_g_per_cm3": 6.9, "volume_Å3_per_atom": 24.16, "magnetic_order": "ferromagnetic", "kind_of_order_is_decided_in_this_method": false, "net_moment_μB_per_formula_unit": 2.0, "formation_energy_with_spin_orbit_eV_per_atom": -1.164, "band_gap_with_spin_orbit_eV": 0.0, "dimensions_of_bonding": 3, "is_polar": false, "nearest_neighbours_Å": {"Cu–S": 2.29, "U–S": 2.72, "Tl–S": 3.3}, "neighbours": {"Tl": "8 S (2 at 3.30, 4 at 3.32 and 2 at 3.69 Å) and 2 Cu at 3.66 Å [1 more S at 4.40 Å]", "Cu": "4 S (2 at 2.29 and 2 at 2.38 Å) and 4 U at 3.31 Å [CuS₄ tetrahedron, angles 107 to 114°]", "U": "6 S (2 at 2.72 and 4 at 2.73 Å) and 4 Cu at 3.31 Å [US₆ octahedron, angles 87 to 93°]", "S1": "2 Cu at 2.38 Å (113° apart), 2 U at 2.72 Å and 2 Tl at 3.30 Å", "S2": "1 Cu at 2.29 Å, 2 U at 2.73 Å and 3 Tl (2 at 3.32 and 1 at 3.69 Å)"}, "shortest_distances_of_other_pairs_Å": {"Tl–Tl": 3.96, "Cu–Cu": 3.96, "U–U": 3.96}, "lowest_mixture_of_other_formulas": [{"formula": "Tl2Cu2US4", "space_group": "C2/m", "share_of_atoms": 0.45, "formation_energy_eV_per_atom": -0.919, "structure_is_from": "Alexandria"}, {"formula": "Cu2U3S7", "space_group": "P6_3", "share_of_atoms": 0.4, "formation_energy_eV_per_atom": -1.486, "structure_is_from": "the Materials Project"}, {"formula": "Tl4US4", "space_group": "C2/m", "share_of_atoms": 0.15, "formation_energy_eV_per_atom": -0.967, "structure_is_from": "Alexandria"}], "energy_above_that_mixture_meV_per_atom": -35}, "structure": {"cell": {"a": 3.964, "b": 14.081, "c": 10.39}, "sites": [["Tl", "4c", 0, 0.2546, 0.25], ["Cu", "4c", 0, 0.5361, 0.25], ["U", "4a", 0, 0, 0], ["S", "4c", 0, 0.9421, 0.25], ["S", "8f", 0, 0.3758, 0.5644]], "relaxed_in": "r²SCAN", "before_relaxation": {"source": "a calculated one from the Alexandria database", "space_group": "Cmcm", "cell": {"a": 3.942, "b": 14.329, "c": 10.294}, "sites": [["Tl", "4c", 0, 0.2518, 0.25], ["Cu", "4c", 0, 0.5339, 0.25], ["U", "4a", 0, 0, 0], ["S", "4c", 0, 0.9404, 0.25], ["S", "8f", 0, 0.3785, 0.5618]]}}, "notes_on_the_results": {"notes": ["Through its 8 S, Tl shares faces with 2 Tl, edges with 4 Tl, 3 Cu and 6 U, and corners with 4 Cu and 4 U. Through its 4 S, Cu shares edges with 3 Tl and 4 U, and corners with 4 Tl and 2 Cu (Cu–S–Cu 113°). Through its 6 S, U shares edges with 6 Tl, 4 Cu and 2 U, and corners with 4 Tl and 2 U (U–S–U 145°).", "The relaxed crystal is itself among the listed phases, one from Alexandria.", "The magnetic order is undecided, since the lowest states are too close to rank with confidence.", "The band gap is indirect, from Γ to a point near k = (0.4, 1, 0). Both edges of the gap belong to the majority spin. The least direct gap within one spin lies at a point near k = (0.33, 1, 0). r²SCAN puts the filled 5f levels of uranium too high and the empty ones too low, so the real gap may be much wider than r²SCAN's. Here k is in the reciprocal axes of the conventional cell.", "With spin–orbit coupling it has no gap, as the valence and conduction bands, of both spins together, overlap by at least 0.84 eV."]}, "run_times": {"relaxation_and_ground_state": ["The learned potential PET-OMat, first guess at the structure, which DFT may not use (12 atoms): 10 s on 4 vCPUs (AMD EPYC).", "r²SCAN single point, 9 runs: from 13 s (12 atoms, 40 k-points, light settings) to 56 s (24 atoms, 20 k-points, spin-polarised, light settings) on 4 vCPUs, summing to 3.5 min.", "r²SCAN single point, 4 runs (spin-polarised): from 24 s to 37 s (both of those: 24 atoms, 30 k-points, light settings) on 16 vCPUs (Intel Xeon), summing to 2.1 min.", "r²SCAN relaxation, 9 runs (spin-polarised): from 3.7 min (12 atoms, 160 k-points, 2 steps) to 42 min (24 atoms, 80 k-points, 13 steps) on 16 vCPUs (Intel Xeon), summing to 2.0 h.", "r²SCAN single point (24 atoms, 20 k-points, spin-polarised, light settings): 3.1 min on 4 vCPUs (Intel Xeon).", "r²SCAN single point (24 atoms, 160 k-points, spin-polarised): 17 min on 16 vCPUs (Intel Xeon).", "r²SCAN single point with band energies, 3 runs (12 atoms, 160 k-points, spin-polarised): from 22 s (bands at 30 k-points) to 40 s (bands at 101 k-points) on 16 vCPUs (Intel Xeon), summing to 94 s.", "r²SCAN single point with band energies (12 atoms, 40 k-points, bands at 14 k-points, spin-polarised): 43 s on 4 vCPUs (Intel Xeon).", "r²SCAN+SOC single point with band energies (12 atoms, 40 k-points, bands at 14 k-points): 32 s on 16 vCPUs (Intel Xeon).", "Together these used 38 vCPU-hours."]}}